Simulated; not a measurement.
{"series": "Ions by the loss of H from SnH₃₋ₙ(OMe)ₙ, in the gas", "what_changes": "the number of H ligands that OMe replaces, n", "about": "These values are gathered from the members' own records, and the series may have further members that aren't given here. A pair of members is compared in the methods that have both. The methods disagree on it if two put it in opposite orders, each by more than any stated margin, and it's otherwise too close to tell if one is within that margin. Signs are counted likewise. A percentage is null where the mean size is within the margin. Agreement between methods doesn't show that they're right.", "quantities": [{"quantity": "the threshold at 0 K of dissociative attachment, with the electron on what is lost, in eV", "methods_and_checks": ["A threshold is the least energy that an electron has to bring for the parts at rest, with no barrier or resonance calculated, and a negative one means that the step gives out energy. Single points in PySCF, in a triple-zeta basis with diffuse functions (quadruple zeta for CCSD(T)), on ωB97X-D3(BJ) structures, with a shared spin–orbit shift and, unless the value is vertical, zero-point energy. A member may never have been made. Each ion has the lowest form that any start reached. Other isomers weren't searched for, and may lie lower. Thresholds of attachment aren't checked against measurements."], "members": [{"member": "e⁻ + SnH3 → SnH2 + H⁻", "ωB97M-V": 1.27, "PBE0-D3(BJ)": 1.45, "r²SCAN-D4": 1.48, "B2GP-PLYP-D3(BJ)": 1.43, "CCSD(T)": 1.29}, {"member": "e⁻ + SnH2(OMe) → SnH(OMe) + H⁻", "ωB97M-V": 0.73, "PBE0-D3(BJ)": 0.9, "r²SCAN-D4": 0.91, "B2GP-PLYP-D3(BJ)": 0.85, "CCSD(T)": 0.73}, {"member": "e⁻ + SnH(OMe)2 → Sn(OMe)2 + H⁻", "ωB97M-V": 0.15, "PBE0-D3(BJ)": 0.34, "r²SCAN-D4": 0.34, "B2GP-PLYP-D3(BJ)": 0.25, "CCSD(T)": 0.14}], "agreement": {"margin": 0.05, "all methods": {"on_each_member's_sign": {"agree": 3, "disagree": 0}, "on_each_pair's_order": {"agree": 3, "disagree": 0}}, "PBE0-D3(BJ) against ωB97M-V": {"on_each_member's_sign": {"agree": 3, "disagree": 0}, "on_each_pair's_order": {"agree": 3, "disagree": 0}, "mean_difference": 0.18, "mean_absolute_difference_as_percent_of_the_mean_size": 25.1, "mean_absolute_difference_in_changes_between_members_as_percent_of_their_mean_size": 1.8}, "r²SCAN-D4 against ωB97M-V": {"on_each_member's_sign": {"agree": 3, "disagree": 0}, "on_each_pair's_order": {"agree": 3, "disagree": 0}, "mean_difference": 0.193, "mean_absolute_difference_as_percent_of_the_mean_size": 27.0, "mean_absolute_difference_in_changes_between_members_as_percent_of_their_mean_size": 2.7}, "B2GP-PLYP-D3(BJ) against ωB97M-V": {"on_each_member's_sign": {"agree": 3, "disagree": 0}, "on_each_pair's_order": {"agree": 3, "disagree": 0}, "mean_difference": 0.127, "mean_absolute_difference_as_percent_of_the_mean_size": 17.7, "mean_absolute_difference_in_changes_between_members_as_percent_of_their_mean_size": 5.4}, "CCSD(T) against ωB97M-V": {"on_each_member's_sign": {"agree": 3, "disagree": 0}, "on_each_pair's_order": {"agree": 3, "disagree": 0}, "mean_difference": 0.00333, "mean_absolute_difference_as_percent_of_the_mean_size": 1.4, "mean_absolute_difference_in_changes_between_members_as_percent_of_their_mean_size": 2.7}}}, {"quantity": "the threshold at 0 K of dissociative ionisation, in eV", "methods_and_checks": ["A threshold is the least energy that an electron has to bring for the parts at rest, with no barrier or resonance calculated, and a negative one means that the step gives out energy. Single points in PySCF, in a triple-zeta basis with diffuse functions (quadruple zeta for CCSD(T)), on ωB97X-D3(BJ) structures, with a shared spin–orbit shift and, unless the value is vertical, zero-point energy. A member may never have been made. Each ion has the lowest form that any start reached. Other isomers weren't searched for, and may lie lower. The check that follows covers only the members that are marked as within it. On 16 measured thresholds of dissociative ionisation (of halomethanes, three hydrides and three carbonyls), ωB97M-V is off by a mean of 0.25 eV (2.1%), which passes the limit of 3% that was set beforehand, as do its trends."], "members": [{"member": "e⁻ + SnH3 → SnH2⁺ (as loosely held pieces) + H + 2 e⁻", "note": "SnH2⁺ has 2 stretched or broken Sn–H bonds (2.47 Å) and 1 new H–H contact at a bonding distance (0.76 Å). Without the long bonds, its pieces are Sn (Hirshfeld charge +0.86) and H2 (Hirshfeld charge +0.14). So this value isn't comparable with an intact ion's.", "ωB97M-V": 9.75, "PBE0-D3(BJ)": 9.78, "r²SCAN-D4": 9.97, "B2GP-PLYP-D3(BJ)": 9.56, "CCSD(T)": 9.76}, {"member": "e⁻ + SnH2(OMe) → SnH(OMe)⁺ + H + 2 e⁻", "ωB97M-V": 10.08, "PBE0-D3(BJ)": 9.95, "r²SCAN-D4": 9.98, "B2GP-PLYP-D3(BJ)": 9.9, "CCSD(T)": 10.09}, {"member": "e⁻ + SnH(OMe)2 → Sn(OMe)2⁺ (rearranged) + H + 2 e⁻", "note": "Sn(OMe)2⁺ has 1 stretched or broken C–H bond (2.16 Å) and 1 new O–H contact at a bonding distance (0.98 Å). So this value isn't comparable with an intact ion's.", "ωB97M-V": 9.26, "PBE0-D3(BJ)": 9.17, "r²SCAN-D4": 9.29, "B2GP-PLYP-D3(BJ)": 9.11, "CCSD(T)": 9.31}], "agreement": {"margin": 0.05, "all methods": {"on_each_member's_sign": {"agree": 3, "disagree": 0}, "on_each_pair's_order": {"agree": 2, "disagree": 0, "too_close_to_tell": 1}}, "PBE0-D3(BJ) against ωB97M-V": {"on_each_member's_sign": {"agree": 3, "disagree": 0}, "on_each_pair's_order": {"agree": 3, "disagree": 0}, "mean_difference": -0.0633, "mean_absolute_difference_as_percent_of_the_mean_size": 0.9, "mean_absolute_difference_in_changes_between_members_as_percent_of_their_mean_size": 19.5}, "r²SCAN-D4 against ωB97M-V": {"on_each_member's_sign": {"agree": 3, "disagree": 0}, "on_each_pair's_order": {"agree": 2, "disagree": 0, "too_close_to_tell": 1}, "mean_difference": 0.05, "mean_absolute_difference_as_percent_of_the_mean_size": 1.2, "mean_absolute_difference_in_changes_between_members_as_percent_of_their_mean_size": 39.0}, "B2GP-PLYP-D3(BJ) against ωB97M-V": {"on_each_member's_sign": {"agree": 3, "disagree": 0}, "on_each_pair's_order": {"agree": 3, "disagree": 0}, "mean_difference": -0.173, "mean_absolute_difference_as_percent_of_the_mean_size": 1.8, "mean_absolute_difference_in_changes_between_members_as_percent_of_their_mean_size": 4.9}, "CCSD(T) against ωB97M-V": {"on_each_member's_sign": {"agree": 3, "disagree": 0}, "on_each_pair's_order": {"agree": 3, "disagree": 0}, "mean_difference": 0.0233, "mean_absolute_difference_as_percent_of_the_mean_size": 0.2, "mean_absolute_difference_in_changes_between_members_as_percent_of_their_mean_size": 4.9}}}, {"quantity": "the threshold at 0 K of dissociative attachment, with the electron on what remains, in eV", "methods_and_checks": ["A threshold is the least energy that an electron has to bring for the parts at rest, with no barrier or resonance calculated, and a negative one means that the step gives out energy. Single points in PySCF, in a triple-zeta basis with diffuse functions (quadruple zeta for CCSD(T)), on ωB97X-D3(BJ) structures, with a shared spin–orbit shift and, unless the value is vertical, zero-point energy. A member may never have been made. Each ion has the lowest form that any start reached. Other isomers weren't searched for, and may lie lower. Thresholds of attachment aren't checked against measurements."], "members": [{"member": "e⁻ + SnH3 → SnH2⁻ + H", "ωB97M-V": 0.9, "PBE0-D3(BJ)": 0.8, "r²SCAN-D4": 0.81, "B2GP-PLYP-D3(BJ)": 0.83, "CCSD(T)": 0.84}, {"member": "e⁻ + SnH2(OMe) → SnH(OMe)⁻ + H", "ωB97M-V": 0.6, "PBE0-D3(BJ)": 0.53, "r²SCAN-D4": 0.56, "B2GP-PLYP-D3(BJ)": 0.52, "CCSD(T)": 0.55}, {"member": "e⁻ + SnH(OMe)2 → Sn(OMe)2⁻ + H", "ωB97M-V": 0.24, "PBE0-D3(BJ)": 0.19, "r²SCAN-D4": 0.25, "B2GP-PLYP-D3(BJ)": 0.15, "CCSD(T)": 0.19}], "agreement": {"margin": 0.05, "all methods": {"on_each_member's_sign": {"agree": 3, "disagree": 0}, "on_each_pair's_order": {"agree": 3, "disagree": 0}}, "PBE0-D3(BJ) against ωB97M-V": {"on_each_member's_sign": {"agree": 3, "disagree": 0}, "on_each_pair's_order": {"agree": 3, "disagree": 0}, "mean_difference": -0.0733, "mean_absolute_difference_as_percent_of_the_mean_size": 12.6, "mean_absolute_difference_in_changes_between_members_as_percent_of_their_mean_size": 7.6}, "r²SCAN-D4 against ωB97M-V": {"on_each_member's_sign": {"agree": 3, "disagree": 0}, "on_each_pair's_order": {"agree": 3, "disagree": 0}, "mean_difference": -0.04, "mean_absolute_difference_as_percent_of_the_mean_size": 8.0, "mean_absolute_difference_in_changes_between_members_as_percent_of_their_mean_size": 15.2}, "B2GP-PLYP-D3(BJ) against ωB97M-V": {"on_each_member's_sign": {"agree": 3, "disagree": 0}, "on_each_pair's_order": {"agree": 3, "disagree": 0}, "mean_difference": -0.08, "mean_absolute_difference_as_percent_of_the_mean_size": 13.8, "mean_absolute_difference_in_changes_between_members_as_percent_of_their_mean_size": 3.0}, "CCSD(T) against ωB97M-V": {"on_each_member's_sign": {"agree": 3, "disagree": 0}, "on_each_pair's_order": {"agree": 3, "disagree": 0}, "mean_difference": -0.0533, "mean_absolute_difference_as_percent_of_the_mean_size": 9.2, "mean_absolute_difference_in_changes_between_members_as_percent_of_their_mean_size": 1.5}}}]}